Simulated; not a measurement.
{"formula": "YIrGa", "space_group": "Pnma", "property": "surface energy and work function", "of": {"face": "(1 0 1)", "termination": "YIr, with Y at 0.23 Å beneath it as cut"}, "method": {"name": "r²SCAN on a slab", "program": "dft", "known_error": "In our r²SCAN tests, work functions were 0.2 eV too low on average and up to 0.7 (37 faces of 16 crystals), and five elements' mean surface energies within 21% of measurement; compounds' are untested."}, "notes": ["The surface stress is rough: in our test on one face of a metal, it went from 0.8 to 1.9 N/m with the mesh and the thickness.", "The cut breaks 13.5 Y–Ga (3.19 to 3.21 Å), 13.5 Y–Ir (2.87 to 3.02 Å), 13.5 Y–Y (3.54 to 3.64 Å) and 4.5 Ir–Ga (2.60 Å) bonds per nm², for the two new faces together.", "The slab is bare and stoichiometric. A learned potential (PET-OMat) chose its cut and starting positions, from which r²SCAN relaxed it, with its middle held. A reconstruction may have been missed, and no other thickness was tried.", "The values leave out spin–orbit coupling."], "values": {"surface_energy_J_per_m2": 1.36, "work_function_eV": 3.31, "tensile_surface_stress_averaged_over_directions_N_per_m": 1.7, "outer_atoms_move_out_from_slab_middle_A": {"Y": -0.1, "Ir": -0.34}}, "structure": {"cell": {"a": 6.834, "b": 4.318, "c": 7.702}, "sites": [["Y", "4c", 0.0217, 0.25, 0.1893], ["Ir", "4c", 0.2734, 0.25, 0.8913], ["Ga", "4c", 0.1582, 0.25, 0.5701]], "relaxed_in": "r²SCAN", "starting_structure": "a calculated one from the Materials Project", "slab": {"atoms": 36, "thickness_A": 15.3, "surface_cell": {"a": 4.32, "b": 10.3, "gamma": 90.0}}}, "ground_state": {"method": "r²SCAN", "program": "dft", "energy_above_hull_meV_per_atom": 0, "magnetic_order": "none"}, "run_times": {"this_property": ["The learned potential PET-OMat, first guess at the structure, which DFT may not use (12 atoms): 8 s on 4 vCPUs (Intel Xeon).", "The learned potential PET-OMat, screening and relaxations of candidate slabs, 4 runs (at most 112 atoms): from 33 s (1 face) to 3.1 min (13 faces) on 16 vCPUs, summing to 5.3 min.", "r²SCAN relaxation in a fixed cell, 2 runs (cell with vacuum): 68 s (24 atoms, 45 k-points, 5 steps) and 1.8 min (36 atoms, 36 k-points, 8 steps) on 16 vCPUs (Intel Xeon).", "r²SCAN relaxation in a fixed cell (24 atoms, 54 k-points, cell with vacuum, 5 steps): 3.6 min on 4 vCPUs (Intel Xeon Platinum 8259CL).", "r²SCAN single point, 2 runs (cell with vacuum): 55 s (24 atoms, 104 k-points) and 75 s (36 atoms, 78 k-points) on 16 vCPUs (Intel Xeon).", "r²SCAN single point, 4 runs: from 82 s (12 atoms, 1,040 k-points) to 2.7 min (12 atoms, 1,014 k-points) on 4 vCPUs (Intel Xeon), summing to 6.9 min.", "Together these used 3.5 vCPU-hours.", "These runs were for 3 cuts of its faces together."]}}